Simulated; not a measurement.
{"formula": "LaRuGa", "space_group": "C2/m", "property": "orbital make-up of the electronic states", "method": {"name": "r²SCAN, with Löwdin's projections of the states", "program": "our DFT code", "known_error": "In our tests on 61 crystals, our DFT code and VASP agreed within 0.05 eV on a centre and 1 point on a share nine times in ten, but another choice of orbitals often changes a share by 10 to 60% of itself, and typically moves a centre by 0.1 eV, or by 0.3 for an early metal's d and 0.7 for a metal's p."}, "notes": ["Our DFT code projects the states on free atoms' orbitals, made orthogonal by Löwdin's method, and our own script averages over energy, so counts and shares are approximate.", "A shell's centre is the mean energy of the middle 80% of its filled states, over all its element's atoms, and its marks are the means around their 10% and 90% points. Its count includes its share of the bonds, so a formally empty shell has one too.", "Energies are from the Fermi level, and states are counted down to −12 eV, or −17 for La 5d, Ga 4s and Ga 4p. A shell may have gaps between its marks, so its centre is a mean and needn't be a level. Weight in a distant band can pull a mark far out, and the centre too.", "Densities of states are of both spins, and are converged to about 5%, except beside narrow peaks and in dips. Those at the Fermi level are averaged over about 0.1 eV, so beside a steep edge they take in its tail.", "The rest of the states lies in shells that aren't named, such as most elements' outer s, or in no orbital, as between the atoms. Most metals' empty p shells aren't projected on, so their neighbours' counts and shares take in part of that weight.", "The d shell of La is wide enough to take in part of the neighbours' states, so its weight in the filled states and at the Fermi level can be too high.", "The f shell of La is empty in the free atom, so its count is mixed in from other states, and its weight in the filled states and at the Fermi level depends much on the projection."], "caution": "The crystal's structure or ground state is in some doubt; see the notes after the results.", "structure": {"cell": {"a": 11.237, "b": 4.671, "c": 5.131, "beta": 104.33}, "sites": [["La", "4i", 0.1248, 0, 0.334], ["Ru", "4i", 0.1839, 0, 0.8404], ["Ga", "4i", 0.4035, 0, 0.1382]], "relaxed_in": "r²SCAN", "starting_structure": "a calculated one from the Open Quantum Materials Database"}, "values": {"filled_shells": {"La 5d": {"electrons_per_atom": 2.2, "centre_eV": -2.29, "lower_mark_eV": -5.4, "upper_mark_eV": -0.6}, "La 4f": {"electrons_per_atom": 0.3, "centre_eV": -1.52, "lower_mark_eV": -3.0, "upper_mark_eV": -0.4}, "Ru 4d": {"electrons_per_atom": 7.4, "centre_eV": -2.08, "lower_mark_eV": -3.5, "upper_mark_eV": -0.8}, "Ga 4s": {"electrons_per_atom": 1.2, "centre_eV": -6.5, "lower_mark_eV": -7.5, "upper_mark_eV": -3.5}, "Ga 4p": {"electrons_per_atom": 2.0, "centre_eV": -2.27, "lower_mark_eV": -6.1, "upper_mark_eV": -0.4}}, "states_at_the_fermi_level_per_eV_per_atom": 0.62, "mean_states_per_eV_per_atom_in_ranges_from_the_fermi_level": {"−1.5 to 0 eV": 0.84, "−0.3 to 0 eV": 0.52, "0 to 0.3 eV": 0.71, "0 to 1.5 eV": 0.48}, "shares_at_the_fermi_level_percent": {"Ru 4d": 31, "Ga 4p": 27, "La 5d": 23, "La 4f": 5, "Ga 4s": 3, "the rest": 12}, "states_at_the_fermi_level_per_eV_per_atom_of_its_element": {"La 5d": 0.43, "La 4f": 0.086, "Ru 4d": 0.57, "Ga 4s": 0.057, "Ga 4p": 0.49}}, "ground_state": {"method": "r²SCAN", "program": "our DFT code", "energy_above_hull_meV_per_atom": 58, "magnetic_order": "none"}, "notes_on_the_results": {"notes": ["Within 1.5 eV of the Fermi level the density of states, per eV and atom and averaged over about 0.1 eV, is highest (1.30) at −1.45 eV. Within 1.5 eV of the Fermi level it is lowest (0.30) at +0.60 eV.", "The remaining notes are on the crystal's structure and ground state.", "The crystal lies 58 meV per atom above another structure of this formula, one built by analogy with a form of LaScGa, in space group P4/nmm."]}, "run_times": {"this_property": ["Our DFT code, r²SCAN single point with density of states (6 atoms, 448 k-points, 2,925-point k-mesh for the density of states): 19 s on 16 vCPUs (AMD EPYC)."]}}